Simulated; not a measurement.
{"formula": "Ga4TiO8", "space_group": "C2/m", "property": "orbital make-up of the electronic states", "method": {"name": "r²SCAN, with Löwdin's projections of the states", "program": "our DFT code", "known_error": "In our tests on 61 crystals, our DFT code and VASP agreed within 0.05 eV on a centre and 1 point on a share nine times in ten, but another choice of orbitals often changes a share by 10 to 60% of itself, and typically moves a centre by 0.1 eV, or by 0.3 for an early metal's d and 0.7 for a metal's p."}, "notes": ["Our DFT code projects the states on free atoms' orbitals, made orthogonal by Löwdin's method, and our own script averages over energy, so counts and shares are approximate.", "A shell's centre is the mean energy of the middle 80% of its filled states, over all its element's atoms, and its marks are the means around their 10% and 90% points. Its count includes its share of the bonds, so a formally empty shell has one too.", "What a shell has below the lowest energy that is counted, as in the 2s bands of N, O and F, is left out, so its count can be short.", "Energies are from the valence-band top, and states are counted down to −12 eV, or −17 for Ga 4s. A shell may have gaps between its marks, so its centre is a mean and needn't be a level. Weight in a distant band can pull a mark far out, and the centre too.", "The shares of the highest filled and the lowest empty state are means over any states that are degenerate with them. Those within 0.3 eV can differ, since a flatter band nearby can outweigh that state.", "The rest of the states lies in shells that aren't named, such as most elements' outer s, or in no orbital, as between the atoms. Most metals' empty p shells aren't projected on, so their neighbours' counts and shares take in part of that weight.", "The remaining notes are on the crystal's structure and ground state.", "The gap in r²SCAN is typically 20 to 30% too narrow, by our tests."], "structure": {"cell": {"a": 12.234, "b": 3.023, "c": 9.494, "beta": 124.29}, "sites": [["Ga", "4i", 0.2402, 0, 0.6362], ["Ga", "4i", 0.4643, 0, 0.2877], ["Ti", "2a", 0, 0, 0], ["O", "4i", 0.1075, 0, 0.689], ["O", "4i", 0.1657, 0, 0.2201], ["O", "4i", 0.3546, 0, 0.5406], ["O", "4i", 0.4428, 0, 0.0794]], "relaxed_in": "r²SCAN", "starting_structure": "a calculated one from the Materials Project"}, "values": {"filled_shells": {"Ga 4s": {"electrons_per_atom": 0.5, "centre_eV": -5.71, "lower_mark_eV": -6.7, "upper_mark_eV": -3.4}, "Ga 4p": {"electrons_per_atom": 0.7, "centre_eV": -3.51, "lower_mark_eV": -5.4, "upper_mark_eV": -1.7}, "Ti 3d": {"electrons_per_atom": 1.9, "centre_eV": -3.06, "lower_mark_eV": -5.1, "upper_mark_eV": -1.3}, "O 2p": {"electrons_per_atom": 4.9, "centre_eV": -2.42, "lower_mark_eV": -5.3, "upper_mark_eV": -0.6}}, "shares_within_0.3_eV_of_the_valence_band_top_percent": {"O 2p": 96, "Ti 3d": 1, "Ga 4p": 1, "the rest": 2}, "shares_within_0.3_eV_of_the_conduction_band_bottom_percent": {"Ti 3d": 81, "O 2p": 11, "Ga 4s": 3, "Ga 4p": 1, "the rest": 3}, "shares_of_the_highest_filled_state_percent": {"O 2p": 97, "Ti 3d": 1, "the rest": 1}, "shares_of_the_lowest_empty_state_percent": {"Ti 3d": 76, "Ga 4s": 11, "O 2p": 7, "Ga 4p": 1, "the rest": 5}}, "ground_state": {"method": "r²SCAN", "program": "our DFT code", "energy_above_hull_meV_per_atom": 5, "magnetic_order": "none"}, "run_times": {"this_property": ["Our DFT code, r²SCAN single point with density of states (13 atoms, 9×9×9 k-mesh, 19×19×19 k-mesh for the density of states): 55 s on 16 vCPUs (AMD EPYC)."]}}